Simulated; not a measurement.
{"formula": "Ca2Ir3AuGe4", "space_group": "P-4m2", "property": "relaxed structure and formation energy", "method": {"name": "r²SCAN", "program": "dft", "known_error": "On alloys and other crystals with few anions or none in our tests, it missed measured formation enthalpies by 0.05 eV per atom and volumes by 1.5% on average. Its competing phases and elements may have used any of our builds. Put on one zero, their energies agreed within 0.13 meV per atom in nine of ten, but about one magnetic run in fifty ended in another state."}, "notes": ["A learned potential took the relaxation's first steps, and DFT finished it. No distortion of lower symmetry was looked for, except any that an order of spins or orbitals brings, so the crystal may be unstable against one.", "The values with spin–orbit coupling rest on a further run, with no atom moved. All the others leave it out.", "The hull is built from a list of measured and predicted phases of these elements, in the same method. Most of those were relaxed by a learned potential and then loosely by DFT, which in a few left the potential's cell as it was.", "In our tests the cohesive energies of 22 transition metals missed by 0.4 eV per atom on average, and a compound carries its elements' errors in proportion.", "The states at the Fermi level are averaged over about 0.1 eV.", "A label such as Ir1 counts that element's sites, in the structure's order.", "The formation energy is relative to fcc Ca, fcc Ir, fcc Au and diamond Ge.", "Our list of phases has no other structure of this formula, so none was compared."], "values": {"formation_energy_eV_per_atom": -0.573, "energy_above_hull_meV_per_atom": 109, "cohesive_energy_eV_per_atom": 5.02, "band_gap_eV": 0.0, "states_at_fermi_level_per_eV_per_atom": 0.54, "unenhanced_sommerfeld_coefficient_mJ_per_K2_per_mol_of_atoms": 1.28, "density_g_per_cm3": 10.27, "volume_Å3_per_atom": 18.51, "magnetic_order": "none", "formation_energy_with_spin_orbit_eV_per_atom": -0.569, "band_gap_with_spin_orbit_eV": 0.0, "states_at_fermi_level_with_spin_orbit_per_eV_per_atom": 0.53, "dimensions_of_bonding": 3, "is_polar": false, "nearest_neighbours_Å": {"Ir–Ge": 2.42, "Au–Ge": 2.56, "Ca–Ir": 3.23}, "neighbours": {"Ca": "6 Ir (4 at 3.23 and 2 at 3.39 Å), 8 Ge (4 at 3.23 and 4 at 3.28 Å) and 2 Au at 3.39 Å", "Ir1": "4 Ge at 2.56 Å, 4 Au at 3.00 Å and 4 Ca at 3.39 Å", "Ir2": "5 Ge (1 at 2.42 and 4 at 2.48 Å) and 4 Ca at 3.23 Å", "Au": "4 Ge at 2.56 Å, 4 Ir at 3.00 Å and 4 Ca at 3.39 Å", "Ge1 and Ge2": "4 Ir at 2.48 Å, 4 Ge at 3.00 Å and 4 Ca at 3.28 Å", "Ge3": "3 Ir (1 at 2.42 and 2 at 2.56 Å), 2 Au at 2.56 Å and 4 Ca at 3.23 Å"}, "shortest_distances_of_other_pairs_Å": {"Ir–Ir": 3.96}, "lowest_mixture_of_other_formulas": [{"formula": "CaIr2Ge2", "space_group": "I4/mmm", "share_of_atoms": 0.575, "formation_energy_eV_per_atom": -0.736, "structure_is_from": "the Materials Project"}, {"formula": "CaAuGe", "space_group": "Pnma", "share_of_atoms": 0.233, "formation_energy_eV_per_atom": -0.788, "structure_is_from": "the Materials Project"}, {"formula": "Ir4Ge5", "space_group": "P-4c2", "share_of_atoms": 0.158, "formation_energy_eV_per_atom": -0.355, "structure_is_from": "the Materials Project"}, {"formula": "Ca3Au9Ge2", "space_group": "Pnnm", "share_of_atoms": 0.035, "formation_energy_eV_per_atom": -0.557, "structure_is_from": "the Materials Project"}], "energy_above_that_mixture_meV_per_atom": 109}, "structure": {"cell": {"a": 4.241, "c": 10.288}, "sites": [["Ca", "2g", 0, 0.5, 0.2574], ["Ir", "1a", 0, 0, 0], ["Ir", "2g", 0, 0.5, 0.6254], ["Au", "1b", 0.5, 0.5, 0], ["Ge", "1c", 0.5, 0.5, 0.5], ["Ge", "1d", 0, 0, 0.5], ["Ge", "2g", 0, 0.5, 0.8604]], "relaxed_in": "r²SCAN", "before_relaxation": {"source": "a calculated one from the Alexandria database", "space_group": "P-4m2", "cell": {"a": 4.296, "c": 10.334}, "sites": [["Ca", "2g", 0, 0.5, 0.2566], ["Ir", "1a", 0, 0, 0], ["Ir", "2g", 0, 0.5, 0.6244], ["Au", "1b", 0.5, 0.5, 0], ["Ge", "1c", 0.5, 0.5, 0.5], ["Ge", "1d", 0, 0, 0.5], ["Ge", "2g", 0, 0.5, 0.8607]]}}, "notes_on_the_results": {"notes": ["No lower state came from starting with parallel or opposed spins."]}, "run_times": {"relaxation_and_ground_state": ["The learned potential PET-MAD, first guess at the structure, which DFT may not use (10 atoms): 11 s on 4 vCPUs (Intel Xeon).", "r²SCAN single point, 9 runs (10 atoms): from 18 s (192 k-points, light settings) to 51 s (486 k-points) on 4 vCPUs (Intel Xeon), summing to 4.7 min.", "r²SCAN single point, 3 runs (20 atoms, spin-polarised, light settings): from 28 s (100 k-points) to 33 s (98 k-points) on 16 vCPUs (Intel Xeon), summing to 92 s.", "r²SCAN relaxation (10 atoms, 196 k-points, 5 steps): 46 s on 4 vCPUs (Intel Xeon).", "r²SCAN relaxation (10 atoms, 486 k-points, 5 steps): 29 s on 16 vCPUs (Intel Xeon).", "r²SCAN single point with band energies (10 atoms, 256 k-points, bands at 126 k-points): 26 s on 16 vCPUs (Intel Xeon).", "r²SCAN single point with density of states (10 atoms, 147 k-points, 1,176-point k-mesh for the density of states): 49 s on 4 vCPUs (Intel Xeon).", "r²SCAN+SOC single point with density of states (10 atoms, 147 k-points, 1,176-point k-mesh for the density of states): 50 s on 16 vCPUs (Intel Xeon).", "Together these used 78 vCPU-minutes."]}}